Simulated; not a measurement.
{"formula": "CeNBr", "space_group": "P4/nmm", "property": "refractive index and optical absorption", "method": {"name": "r²SCAN+rVV10 by independent particles, moved to HSE06's gap, without excitons, local fields, phonons or spin–orbit coupling", "program": "dft", "known_error": "In our tests on 54 crystals with direct gaps over 1.2 eV, it missed the refractive index measured below the gap by 3% on average, while Abbe numbers were about a quarter too high, and absorption near the edge was often only half the measured."}, "notes": ["Local fields would lower the index and the absorption most for light polarised perpendicular to its layers. In our tests on four layered semiconductors, that index less the one within the layers was 0.2 to 0.6 too high, so a large birefringence may be half the real one, and a small one many times too small or of the wrong sign. r²SCAN+rVV10 misplaces the f levels of Ce, so the transitions from or to them are unreliable.", "The onsets share the error of HSE06's gap. In our three tests on gaps that end in an empty f level, HSE06 without spin–orbit coupling lay 0 to 1.1 eV above the measured optical gap.", "The remaining notes are on the crystal's structure and ground state.", "The gap in r²SCAN+rVV10 is typically 20 to 30% too narrow, by our tests."], "caution": "Some of these results are doubtful; see the notes after them.", "structure": {"origin_choice": 2, "cell": {"a": 3.932, "c": 7.983}, "sites": [["Ce", "2c", 0.25, 0.25, 0.1432], ["N", "2a", 0.75, 0.25, 0], ["Br", "2c", 0.25, 0.25, 0.6509]], "relaxed_in": "r²SCAN+rVV10", "starting_structure": "a calculated one, made by putting other elements into a structure from the Materials Project or the Crystallography Open Database and relaxing it with the learned potential PET-OMat"}, "values": {"refractive_index_at_long_wavelengths": 2.68, "electronic_permittivity": 7.18, "refractive_index_at_589_nm": 3.14, "refractive_index_at_589_nm_by_polarisation": {"across c": 3.25, "along c": 2.92}, "birefringence_at_long_wavelengths": 0.217, "birefringence_at_589_nm": 0.335, "abbe_number": null, "onset_of_direct_absorption_at_1_per_μm_eV": 2.53, "onset_above_band_gap_eV": 0.01, "onset_of_direct_absorption_at_10_per_μm_eV": 2.56, "direct_absorption_at_589_nm_per_μm": 0, "efficiency_of_an_ideal_solar_cell_0.5_μm_thick_by_direct_absorption_percent": 12.0}, "ground_state": {"method": "r²SCAN+rVV10", "program": "dft", "energy_above_hull_meV_per_atom": 0, "magnetic_order": "none"}, "notes_on_the_results": {"notes": ["Every transition is moved up by 0.91 eV, which makes the least direct gap 2.53 eV, as in HSE06. That is also its band gap, to within 0.02 eV.", "The transition across r²SCAN+rVV10's least direct gap, at Γ, is weak: its Kane energy 2|p|²/m is 0.29 eV, as a mean over polarisations (0.44 across c and 0.00 along c). Several states lie at each end, and the Kane energy is summed over those at one end. No transition at that point up to 3.0 eV higher has a mean Kane energy of 1 eV. But absorption is strong just above that gap, so the transition across the least direct gap doesn't describe the edge.", "The polarisations' onsets lie close together: their spread, from where one reaches 1 per μm to where all do, is 0.03 eV.", "Up to 10 eV, the mean ε₂, smoothed by 0.1 eV, has peaks of 13 at 2.7 eV and 7.3 at 8.7 eV.", "The mean index rises by 1.4186 from 656 to 486 nm, for an Abbe number of 1.5, which doesn't count, since the crystal absorbs at or near those wavelengths.", "Sunlight (AM1.5G) offers 6.0 mA/cm² above the band gap of 2.52 eV, of which a film 500 nm thick on a mirror, with no reflection at its front, absorbs 5.9. With only the radiative loss of a perfect absorber with that gap, a film's efficiency would be 12.0%.", "Spin–orbit coupling, which is left out, narrows the least direct gap by 0.12 eV, and may move the onsets by as much."]}, "run_times": {"this_property": ["HSE06 single point with band energies (6 atoms, 64 k-points, bands at 4 k-points): 30 s on 16 vCPUs (AMD EPYC).", "r²SCAN+rVV10 single point with independent-particle optics (6 atoms, 128 k-points, 73 bands, k·p interpolation between the k-points): 30 s on 4 vCPUs (AMD EPYC).", "r²SCAN+rVV10 single point with independent-particle optics (6 atoms, 128 k-points, 1 k-point for the optics, 35 empty bands): 16 s on 4 vCPUs (AMD EPYC).", "Together these used 11 vCPU-minutes."]}}